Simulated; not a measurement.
{"formula": "Ba3YRu2O9", "space_group": "P6_3/mmc", "property": "dielectric response", "method": {"name": "r²SCAN finite displacements for the vibrations and the Born charges, by forces and Berry phases, and HSE06 perturbation theory for the electronic permittivity, at 0 K, in its magnetic order", "program": "dft", "known_error": "In our tests of this method on magnetic insulators in which HSE06 gave a value, most of them with a U, the electronic permittivity was typically 5% from the measured one (12 crystals, whose mean errors reached 10%), and the static one typically 7% (15, many measured at room temperature, whose mean errors reached 21%), but no tested crystal had a moment on a 4d or 5d metal."}, "notes": ["Perturbation theory here doesn't take r²SCAN with spin, so the electronic permittivity is HSE06's, on the same structure.", "The indices and the reflectance, at normal incidence, hold well below the gap and above the vibrations, and the polarisability is by Clausius and Mossotti's relation. A single permittivity is a mean over directions, and the single index and the reflectance follow from the mean electronic permittivity. The principal indices are listed lowest first, and the birefringence is their spread.", "Tensors have x along a and y in the plane of a and b, and a Born tensor is that of the atom at its site's listed position, with a row for each direction of the field. An element's sites are numbered in the structure's order.", "The listed frequencies are harmonic, at Γ and transverse, with each degenerate set given once. Stability away from Γ wasn't calculated.", "The remaining notes are on the crystal's structure and ground state.", "r²SCAN can choose the wrong magnetic order, or give one to a crystal that really has none."], "caution": "Some of these results are doubtful; see the notes after them.", "structure": {"cell": {"a": 5.911, "c": 14.463}, "sites": [["Ba", "2b", 0, 0, 0.25], ["Ba", "4f", "1/3", "2/3", 0.0982], ["Y", "2a", 0, 0, 0], ["Ru", "4f", "1/3", "2/3", 0.6617], ["O", "6h", 0.5111, 0.0222, 0.25], ["O", "12k", 0.1757, 0.3514, 0.5886]], "relaxed_in": "r²SCAN", "starting_structure": "a calculated one from the Materials Project"}, "values": {"static_permittivity": 24.3, "electronic_permittivity": 5.55, "ionic_permittivity": 18.7, "refractive_index": 2.36, "principal_refractive_indices": [2.178, 2.178, 2.678], "birefringence": 0.5, "reflectance_below_the_gap": 0.163, "electronic_polarisability_Å3_per_formula_unit": 31.5, "static_permittivity_tensor": [[21.1, 0, 0], [0, 21.1, 0], [0, 0, 30.7]], "electronic_permittivity_tensor": [[4.74, 0, 0], [0, 4.74, 0], [0, 0, 7.17]], "born_charges_e": [{"site": "Ba1", "mean": 2.54, "tensor": [[3.03, 0, 0], [0, 3.03, 0], [0, 0, 1.57]]}, {"site": "Ba2", "mean": 2.95, "tensor": [[2.9, 0, 0], [0, 2.9, 0], [0, 0, 3.06]]}, {"site": "Y", "mean": 5.89, "tensor": [[5.37, 0, 0], [0, 5.37, 0], [0, 0, 6.93]]}, {"site": "Ru", "mean": 4.46, "tensor": [[4.09, 0, 0], [0, 4.09, 0], [0, 0, 5.19]]}, {"site": "O1", "mean": -2.15, "tensor": [[-1.62, 0, 0], [0, -2.73, 0], [0, 0, -2.11]]}, {"site": "O2", "mean": -2.8, "tensor": [[-1.73, 0, 0], [0, -3.55, -1.44], [0, -2.0, -3.11]]}], "infrared_active_frequencies_cm-1": [73, 93, 108, 112, 187, 231, 232, 281, 325, 351, 464, 520, 603, 634], "permittivity_that_each_adds": [3.41, 0.49, 1.01, 5.82, 0.34, 2.04, 1.57, 0.44, 0.72, 0.17, 0.53, 0.66, 0.92, 0.58], "other_optical_frequencies_cm-1": [51, 57, 62, 65, 73, 81, 87, 101, 102, 105, 108, 114, 126, 141, 149, 167, 184, 188, 220, 238, 249, 256, 257, 286, 289, 317, 319, 326, 349, 357, 393, 400, 400, 401, 502, 520, 584, 593, 594, 594, 612, 729, 785, 792], "highest_polar_longitudinal_frequency_cm-1": 738}, "ground_state": {"method": "r²SCAN", "program": "dft", "energy_above_hull_meV_per_atom": 0, "magnetic_order": "antiferromagnetic"}, "notes_on_the_results": {"notes": ["Of the 18.7 that the ions add to the mean permittivity, 5.82 comes from the vibration at 112 cm⁻¹ (kinetic energy 56% Ba, 21% O and 18% Ru), 3.41 from that at 73 cm⁻¹ (73% Ba and 10% Ru) and 2.04 from that at 231 cm⁻¹ (70% Y and 25% O). The polar vibrations' mean frequency, weighted by what each adds and taken over inverse squares, is 118 cm⁻¹.", "The lowest optical vibration's kinetic energy is 100% O, and the highest one's 95% O.", "Where the gap without exact exchange is narrow or closed, as it is here, HSE06's electronic permittivity can be far off.", "Whether it has a gap depends on its magnetic state, since it is a metal in at least one other that was tried.", "The structure's symmetry forbids piezoelectricity.", "For comparison, the crystal was relaxed again and calculated wholly in PBEsol, with a U of 3.5 eV on Ru. Its volume there is 2.0% smaller. That gives a mean electronic permittivity of 7.34 and a static one of 30.5, with the lowest vibration at 19i cm⁻¹. That relaxation, and any run in PBEsol with phonons or Berry phases, count in this record's times, but not in its values.", "The remaining notes are on the crystal's structure and ground state.", "Without a U, the gap in r²SCAN of a compound with moments on an open d shell can be several times too narrow.", "The ground state leaves out spin–orbit coupling, which is strong on Ru, and can change or remove the moments, and with them the order and any gap."]}, "run_times": {"this_property": ["r²SCAN finite-difference Γ-point phonons with their ground state (30 atoms, 81 k-points, spin-polarised): 22 min on 16 vCPUs (AMD EPYC).", "r²SCAN single point with Berry-phase polarisation, 15 runs (30 atoms, 147 k-points, spin-polarised): 2.5 to 10 min each on 16 vCPUs, summing to 82 min.", "HSE06 single point (30 atoms, 32 k-points, spin-polarised): 2.3 min on 16 vCPUs (AMD EPYC).", "HSE06 DFPT permittivity and Born charges with their ground state (30 atoms, 32 k-points, spin-polarised): 38 min on 32 vCPUs (Intel Xeon).", "PBEsol+U single point (30 atoms, 32 k-points, spin-polarised): 25 s on 4 vCPUs (AMD EPYC).", "PBEsol+U single point, 2 runs (30 atoms, spin-polarised): 21 s (147 k-points) and 31 s (192 k-points) on 16 vCPUs (AMD EPYC).", "PBEsol+U relaxation (30 atoms, 50 k-points, spin-polarised, 6 steps): 27 s on 16 vCPUs (AMD EPYC).", "PBEsol+U single point with band energies, 2 runs (30 atoms, 147 k-points, spin-polarised): 60 s (bands at 47 k-points) and 68 s (bands at 32 k-points) on 16 vCPUs.", "PBEsol+U DFPT Γ-point phonons, permittivity and Born charges with their ground state (30 atoms, 81 k-points, 384-point k-mesh for the field's response in a reduced basis, spin-polarised): 43 min on 32 vCPUs (AMD EPYC).", "Together these used 72 vCPU-hours."]}}